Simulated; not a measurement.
{"formula": "Ba2LaAlS5", "space_group": "Cmc2_1", "property": "piezoelectric response", "method": {"name": "r²SCAN+rVV10, from the Berry phases and stresses of strained cells, the Born charges and the vibrations at Γ, at 0 K, with the response to a field in r²SCAN", "program": "dft", "known_error": "In our tests of r²SCAN on three crystals like wurtzite, d₃₃ was 2 to 20% from the measured one, and a soft crystal's coefficients, or those whose electrons' and atoms' parts largely cancel, can be much further off."}, "notes": ["The coefficients are the independent ones of one domain, in Voigt's notation, with x along a and y in the plane of a and b. e is for a held strain, and d for a free crystal. Both change sign in the inverted crystal.", "The remaining notes are on the crystal's structure and ground state.", "The gap in r²SCAN+rVV10 is typically 20 to 30% too narrow, by our tests."], "values": {"largest_longitudinal_e_C_per_m2": 0.12, "largest_longitudinal_d_pC_per_N": 4.3, "largest_shear_d_pC_per_N": 9.4, "size_of_hydrostatic_d_pC_per_N": 1.6, "largest_longitudinal_g_mV_m_per_N": 44.1, "largest_thickness_coupling_k2_percent": 0.2, "largest_shear_thickness_coupling_k2_percent": 1.0, "largest_clamped_film_e31f_C_per_m2": 0.23, "largest_harvesting_figure_GPa": 0.57, "e_C_per_m2": {"e15": 0.04, "e24": 0.07, "e31": -0.03, "e32": 0.2, "e33": -0.05}, "d_pC_per_N": {"d15": 1.1, "d24": 3.6, "d31": -1.0, "d32": 6.9, "d33": -4.3}, "elastic_constants_GPa": {"C11": 96.8, "C12": 30.5, "C13": 33.7, "C22": 55.6, "C23": 34.4, "C33": 59.1, "C44": 18.6, "C55": 36.3, "C66": 27.5}}, "structure": {"cell": {"a": 4.134, "b": 18.128, "c": 13.079}, "sites": [["Ba", "4a", 0, 0.1143, 0], ["Ba", "4a", 0, 0.1282, 0.3484], ["La", "4a", 0, 0.1989, 0.6514], ["Al", "4a", 0, 0.4487, 0.2668], ["S", "4a", 0, 0.0317, 0.6791], ["S", "4a", 0, 0.2954, 0.0054], ["S", "4a", 0, 0.3263, 0.3079], ["S", "4a", 0, 0.35, 0.6723], ["S", "4a", 0, 0.4938, 0.9145]], "relaxed_in": "r²SCAN+rVV10", "starting_structure": "a calculated one from the Alexandria database"}, "ground_state": {"method": "r²SCAN+rVV10", "program": "dft", "energy_above_hull_meV_per_atom": 45, "magnetic_order": "none"}, "notes_on_the_results": {"notes": ["The longitudinal e is largest in size along (x, y, z) = (0.00, 0.84, 0.54), at +0.12 C/m². Of that, −0.14 comes from the electrons with the atoms held, and +0.26 from the atoms' shifts.", "A plate's most nearly longitudinal thickness vibration has a coupling k² of up to 0.2%, with the plate's normal along (x, y, z) = (0.00, 0.86, 0.52). Along it, the static permittivity with the cell held is 11.2, and the stiffness against stretching is 62 GPa. A shear thickness vibration's k² is up to 1.0%, with the normal along (x, y, z) = (0.00, 0.57, 0.82). Its motion is along (x, y, z) = (0.00, 0.81, −0.59), with an e of 0.11 C/m² in size and a stiffness at zero field of 12.3 GPa. The static permittivity along that normal is 11.1.", "In a film that its substrate holds in the plane, the transverse coefficient e₃₁,f, which is the charge on its faces for a stretch in the plane, is up to 0.23 C/m² in size, with the film's normal along c. With that normal, e₃₁,f is +0.23 C/m² for a stretch along (x, y, z) = (0.00, 1.00, 0.00), against 0.00 for one across that. Of the +0.23, −0.07 comes from the electrons with the atoms held, and +0.30 from the atoms' shifts, to which the vibration at 237 cm⁻¹ (90% S, by kinetic energy) gives +0.34. The harvesting figure e₃₁,f²/ε is up to 0.57 GPa, with the normal along c, where the film's relative permittivity is 10.9.", "In size, the largest longitudinal d is 4.3 pC/N, along c. The largest voltage coefficient g of a plate with electrodes on its faces, which is d over the free crystal's permittivity, both along its normal, is 44.1 mV m/N, along c. The largest shear coefficient of any cut is 9.4 pC/N in size, with the field along (x, y, z) = (0.00, 0.54, 0.84), and the shear in a plane that contains the field. The hydrostatic coefficient, which is the polarisation that an equal pressure on all sides gives, is 1.6 pC/N in size. For a field along the polar axis, in whichever sense gives the larger result, the least of the three principal strain coefficients is −4.3 pC/N."]}, "run_times": {"this_property": ["r²SCAN+rVV10 finite-difference Γ-point phonons with their ground state (18 atoms, 40 k-points): 2.1 min on 16 vCPUs (AMD EPYC).", "r²SCAN DFPT permittivity and Born charges with their ground state (18 atoms, 40 k-points, further k-points of its own for the field's response): 27 s on 16 vCPUs (AMD EPYC).", "r²SCAN+rVV10 single point with Berry-phase polarisation, 7 runs (18 atoms, 72 k-points): 9 to 17 s each on 16 vCPUs (AMD EPYC), summing to 93 s.", "Together these used 66 vCPU-minutes."]}}